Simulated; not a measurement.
{"formula": "Sr3Pt4Ga2", "space_group": "C2/m", "property": "orbital make-up of the electronic states", "method": {"name": "r²SCAN, with Löwdin's projections of the states", "program": "our DFT code", "known_error": "In our tests on 61 crystals, our DFT code and VASP agreed within 0.05 eV on a centre and 1 point on a share nine times in ten, but another choice of orbitals often changes a share by 10 to 60% of itself, and typically moves a centre by 0.1 eV, or by 0.3 for an early metal's d and 0.7 for a metal's p."}, "notes": ["Our DFT code projects the states on free atoms' orbitals, made orthogonal by Löwdin's method, and our own script averages over energy, so counts and shares are approximate.", "A shell's centre is the mean energy of the middle 80% of its filled states, over all its element's atoms, and its marks are the means around their 10% and 90% points. Its count includes its share of the bonds, so a formally empty shell has one too.", "Energies are from the Fermi level, and states are counted down to −12 eV, or −17 for Ga 4s and Ga 4p. A shell may have gaps between its marks, so its centre is a mean and needn't be a level. Weight in a distant band can pull a mark far out, and the centre too.", "Densities of states are of both spins, and are converged to about 5%, except beside narrow peaks and in dips. Those at the Fermi level are averaged over about 0.1 eV, so beside a steep edge they take in its tail.", "The rest of the states lies in shells that aren't named, such as most elements' outer s, or in no orbital, as between the atoms. Most metals' empty p shells aren't projected on, so their neighbours' counts and shares take in part of that weight.", "The empty d shell of Sr is projected on for the shares, and not for the counts.", "The d shell of Sr is wide enough to take in part of the neighbours' states, so its weight at the Fermi level can be too high.", "These states are calculated without spin–orbit coupling, which would split Pt 5d."], "structure": {"cell": {"a": 11.259, "b": 4.39, "c": 8.708, "beta": 108.72}, "sites": [["Sr", "2a", 0, 0, 0], ["Sr", "4i", 0.3747, 0, 0.3018], ["Pt", "4i", 0.1048, 0, 0.4264], ["Pt", "4i", 0.2812, 0, 0.9231], ["Ga", "4i", 0.3244, 0, 0.6611]], "relaxed_in": "r²SCAN", "starting_structure": "a calculated one from the Alexandria database"}, "values": {"filled_shells": {"Pt 5d": {"electrons_per_atom": 9.3, "centre_eV": -3.01, "lower_mark_eV": -4.2, "upper_mark_eV": -1.7}, "Ga 4s": {"electrons_per_atom": 1.4, "centre_eV": -6.49, "lower_mark_eV": -8.4, "upper_mark_eV": -1.3}, "Ga 4p": {"electrons_per_atom": 2.2, "centre_eV": -3.26, "lower_mark_eV": -5.3, "upper_mark_eV": -0.5}}, "states_at_the_fermi_level_per_eV_per_atom": 0.34, "mean_states_per_eV_per_atom_in_ranges_from_the_fermi_level": {"−1.5 to 0 eV": 0.35, "−0.3 to 0 eV": 0.31, "0 to 0.3 eV": 0.44, "0 to 1.5 eV": 0.52}, "shares_at_the_fermi_level_percent": {"Ga 4p": 28, "Pt 5d": 26, "Sr 4d": 22, "Ga 4s": 4, "the rest": 19}, "states_at_the_fermi_level_per_eV_per_atom_of_its_element": {"Sr 4d": 0.23, "Pt 5d": 0.2, "Ga 4s": 0.068, "Ga 4p": 0.43}}, "ground_state": {"method": "r²SCAN", "program": "our DFT code", "energy_above_hull_meV_per_atom": 46, "magnetic_order": "none"}, "repeats": [{"of": "the analysis of the shells", "report": ["Our own script projected VASP's r²SCAN states of our DFT code's structure on free atoms' orbitals, made orthogonal by Löwdin's method, so counts and shares are approximate.", "Filled states per atom, of the shells that this analysis covers, with their centre, and in brackets their mean energies around the 10% and the 90% mark: Pt 5d, 9.3 electrons at −3.01 eV (−4.20 to −1.72); Ga 4s, 1.4 electrons at −6.45 eV (−8.38 to −1.27); Ga 4p, 2.2 electrons at −3.25 eV (−5.26 to −0.54).", "Energies are from the Fermi level, and states are counted down to −12 eV, or −17 for Ga 4s and Ga 4p. A shell may have gaps between its marks, and a little weight in a distant band can pull either one far out."]}, {"of": "the analysis of the Fermi level", "report": ["Our own script projected VASP's r²SCAN states of our DFT code's structure on free atoms' orbitals, made orthogonal by Löwdin's method, so counts and shares are approximate.", "States at the Fermi level, per eV and per atom of each element: Sr 4d 0.229, Pt 5d 0.198, Ga 4s 0.068 and Ga 4p 0.429. So the states there are 23% Sr 4d, 26% Pt 5d, 4% Ga 4s, 28% Ga 4p and 19% in other orbitals. The d shell of Sr is wide enough to take in part of its neighbours' states, so its share can be too high.", "All the states, of both spins, per eV and atom: 0.339 at the Fermi level. Below it they average 0.314 over 0.3 eV and 0.353 over 1.5 eV, and above it 0.436 and 0.517.", "Within 1.5 eV of the Fermi level, and averaged over about 0.1 eV, that density is highest (0.64) at +0.75 eV. It is lowest (0.31) at −0.15 eV."]}], "notes_on_the_results": {"notes": ["Within 1.5 eV of the Fermi level the density of states, per eV and atom and averaged over about 0.1 eV, is highest (0.64) at +0.75 eV. Within 1.5 eV of the Fermi level it is lowest (0.31) at −0.15 eV.", "The remaining notes are on the crystal's structure and ground state.", "Another structure of this formula, one from Alexandria in space group C2/m too but with its atoms arranged differently, lies 17 meV per atom below the crystal."]}, "run_times": {"this_property": ["Our DFT code, r²SCAN single point with density of states, 2 runs (9 atoms, 405 k-points, 2,048-point k-mesh for the density of states): 35 to 69 s each on 16 vCPUs.", "Of these, the runs added for the analysis of the shells (methods run: r²SCAN) used 18 vCPU-minutes.", "Of these, the runs added for the analysis of the Fermi level (methods run: r²SCAN) used 9.3 vCPU-minutes.", "A calculation may also rest on runs that weren't added for it."]}}